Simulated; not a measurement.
{"formula": "BeS", "space_group": "F-43m", "property": "point defect", "of": {"defect": "Al on Be's site"}, "method": {"name": "HSE06 supercell at one k-point, with the atoms held where r²SCAN left them after a search in PBEsol, and corrected for its size", "program": "VASP 6.6.1, with our DFT code for the band gap and the permittivities, and pydefect 0.10.1 for the correction", "known_error": "Twenty donors' levels were 0.13 eV from measured ones on average, but the eight deeper than 0.1 eV were 0.3 off and the worst 1.2."}, "notes": ["Charges from +1 to −1 were calculated, in a supercell of 54 atoms whose images lie 10.3 Å apart. There, at one mean-value k-point, away from Γ, VASP relaxed nine defect structures with PBEsol, and then, with r²SCAN, the best at each charge that the defect held. A relaxation stops, often at its first step in the second functional, once it is predicted to gain under 4 meV more in the first or 8 meV in the second, and that gain is counted. One that runs out of steps may have up to 50 meV left. The size correction (after Kumagai and Oba) uses a static permittivity of 7.1.", "A DX centre isn't ruled out, since the search has missed that deep state of charge −1 in other such donors. Only the nearest neighbours are listed, so longer bonds may be left out.", "The remaining notes are on the crystal's structure and ground state.", "The gap in r²SCAN is typically 20 to 30% too narrow, by our tests."], "caution": "Some of these results are doubtful; see the notes after them.", "structure": {"cell": {"a": 4.869}, "sites": [["Be", "4a", 0, 0, 0], ["S", "4c", 0.25, 0.25, 0.25]], "relaxed_in": "r²SCAN", "starting_structure": "a measured one from the Crystallography Open Database"}, "values": {"host_band_gap_eV": 4.09, "stable_charges": [1, 0], "transition_levels": [{"charges": "+1/0", "above_valence_band_eV": 3.99, "below_conduction_band_eV": 0.1, "kind": "shallow donor"}]}, "ground_state": {"method": "r²SCAN", "program": "our DFT code", "energy_above_hull_meV_per_atom": 0, "magnetic_order": "none"}, "notes_on_the_results": {"notes": ["VASP then ran HSE06 on two of the defect's structures and on the perfect cell, with the atoms held. Those are the states that were stable in r²SCAN or might become so, and the hybrid hasn't tested any other charge. The valence-band top is the perfect cell's highest level, moved by r²SCAN's step from its k-point to the true top, and the gap of 4.1 eV is HSE06's by our DFT code.", "As the Fermi level rises through the gap, the defect's charge goes from +1 to 0. (+1/0) is shallow: no deeper state of its electron was found, and a hydrogen-like model with a calculated band mass of 0.37 free-electron masses binds it by roughly 0.1 eV. No negative state was found to be stable in the gap.", "Counting from the valence-band top, the study from r²SCAN's energies, in the same gap, has (+1/0) shallow, about 0.1 eV from the conduction-band bottom by a hydrogen-like model.", "At a charge of +1, it has 4 S at 2.23 Å, where Be had 4 S at 2.11 Å.", "In HSE06 some of the charge is in a band at a charge of 0, so that state is left out.", "These further numbers aren't settled. A state at a charge of 0 isn't counted, since some of the charge is in a band. If it is counted, then by HSE06's own states, at +1 and 0, (+1/0) lies 0.14 eV inside the conduction band. The energy of so spread an electron depends on the cell. At its one k-point, the perfect crystal's lowest empty level lies 0.76 eV above the conduction-band bottom, and the electron gains up to 0.17 eV by exchange with itself.", "A shallow level's depth isn't the hybrid's own, since the model takes its mass and permittivity from the study in r²SCAN. HSE06 often makes so wide a gap too narrow, by a few tenths of an eV or, in the widest, by over 2 eV, so levels may lie further from one edge or both than is given, and one just inside the true gap may be missed."]}, "run_times": {"this_property": ["Our DFT code, r²SCAN single point (2 atoms, 7×7×7 k-mesh): 1 s on 4 vCPUs (Intel Xeon).", "Our DFT code, HSE06 single point with band energies (2 atoms, 6×6×6 k-mesh, bands at 2 k-points): 3 s on 16 vCPUs (AMD EPYC).", "Our DFT code, r²SCAN single point with band energies (2 atoms, 9×9×9 k-mesh, bands at 4 k-points): 2 s on 4 vCPUs (AMD EPYC).", "Our DFT code, r²SCAN DFPT Γ-point phonons, permittivity and Born charges with their ground state (2 atoms, 7×7×7 k-mesh, 8×8×8 k-mesh for the field's response in a reduced basis): 19 s on 4 vCPUs (AMD EPYC).", "pydefect, finite-size charge corrections, 9 runs: 3 to 4 s each on 4 vCPUs (AMD EPYC), summing to 31 s.", "Its runs, timed or not, include those on the perfect crystal, and the semilocal search for the defect's structures."]}}